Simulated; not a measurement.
{"step": "HI* → H* + I*", "face": "NiAl(110)", "about": "Part of a network of reactions for the thermal atomic layer deposition of NiAl on itself. The slab was cut from the crystal at rev-vdW-DF2's lattice (a = 2.881 Å), and is 6.2 Å thick, with its lowest 50% of atoms held and Al and Ni outermost. In rev-vdW-DF2 it had the lowest surface energy of 8 endings of 5 low-index faces that aren't polar, each in its smallest cell, at chemical potentials midway between those of the film's equilibria with its two neighbouring solids. In rev-vdW-DF2's tests of this slab with Cl, CO and an adatom, a finer k-mesh than the energies' moved an energy of adsorption by up to 0.02 eV (1.2%), a wider cell (where the site was the same) by 0.01 eV (1.1%), and more held layers by 0.04 eV (2.9%), where the percentages are of those energies' mean size.", "method": "Plane-wave PAW DFT in our DFT code. rev-vdW-DF2 made the structures and vibrations, from starts that learned potentials proposed, and r²SCAN+rVV10, optB88-vdW and RPBE are single points on those structures. optB88-vdW is close kin to rev-vdW-DF2, so their agreement shows little, and RPBE has no dispersion, so it binds large fragments too weakly. A star marks what is adsorbed. Each fragment is alone in its cell on a clean face, where a film that grows is crowded and rough. Energies are electronic, with no zero-point energy unless they say so. The slab is Al32Ni32, with its lowest 32 atoms held, in a cell of 0.94 nm² by 22.5 Å, with a dipole correction. Its k-mesh is 2×2 shifted for structures and 3×3 for energies, which are extrapolated from a Gaussian smearing of 0.2 eV. Each energy had a search for lower electronic states. rev-vdW-DF2's also tested for a magnet, and the other methods have spin only where it found one. Wavenumbers are with the slab held still, so by the reduced mass the stretch of a bond to one of its atoms is too low, by up to about half where that atom is much the lighter. Reactants and products are each at their lowest found, and apart, from runs that aren't among those timed here. Free molecules and solids were relaxed in rev-vdW-DF2 too, in cells and meshes of their own, and each method has one cutoff for them and the slab. Atoms count as bonded within 1.22 times the sum of their covalent radii plus 0.1 Å, and hollows of different stacking aren't told apart.", "search": "The learned potential PET-MAD began 18 scans and 40 guesses with the bonds half made, and refined the lowest, which it also tried at 24 other places. Another learned potential climbed from 32 copies of the lowest tops. DFT tried 2 of the lowest paths, and a lower one may exist. Moves between sites and conformers are taken to be faster than the step. One calculator jumped between all these structures, which is the likely cause of any warning on its trajectory's energy.", "known_errors": ["Against 15 barriers of small molecules on Ru, Rh, Ir and NiAl, derived from measurements (three are those of functionals that match molecular beams, one of them RPBE), the mean absolute error was 0.41 eV (46% of the mean size) in rev-vdW-DF2, 0.50 (55%) in r²SCAN+rVV10, 0.35 (39%) in optB88-vdW and 0.16 (18%) in RPBE. On average rev-vdW-DF2 put the 7 from the gas 0.56 eV (77%) too low, the 5 splittings on the surface 0.29 eV (31%) too low and the 3 recombinations 0.28 eV (22%) too high. In rev-vdW-DF2, 29 differences between them of over 0.2 eV (0.87 on average) were 58% off, and 86% had the right sign. So rev-vdW-DF2 missed our pass mark (0.2 eV and 25%, with differences under 50% off and 85% right in sign). RPBE met it. Trends between faces are barely tested. No measured case had a halogen, a precursor or a large ligand, or was on Mo or a silicide.", "A random 162 steps were searched again on PET-MAD alone, about three times as hard and from another seed. In rev-vdW-DF2 its top was over 0.1 eV lower (about 14% of a typical barrier) in 24, and that much higher in 11. Only 10 of the lower ones were converged saddles that lead to the products, and those were at most 0.5 eV lower.", "As a test of the program alone, VASP made r²SCAN+rVV10 single points on the same structures for 1099 steps of smaller fragments without spin. Its barriers differed from our DFT code's by a mean 0.004 eV (0.6% of their mean size), and by at most 0.03."], "outcome": "On the lowest proposed path DFT found no saddle, and its start relaxed straight to the products. The top is no stationary point: DFT relaxed it with its reacting coordinates held where PET-MAD's path was highest, and with springs on any other bond within the adsorbate that was about to part.", "top_above_the_reactants_eV": {"rev-vdW-DF2": 0.0, "r²SCAN+rVV10": -0.01, "optB88-vdW": 0.01, "RPBE": 0.03, "range": "0.04 eV, of values near zero (0.02 eV without RPBE)"}, "top_above_the_free_molecule_eV": {"rev-vdW-DF2": -0.36, "r²SCAN+rVV10": -0.38, "optB88-vdW": -0.39, "RPBE": 0.07, "range": "0.46 eV, 153% of their mean size (0.03 eV without RPBE)", "signs": "differ, but only by RPBE's"}, "reaction_energy_eV": {"rev-vdW-DF2": -1.55, "r²SCAN+rVV10": -1.88, "optB88-vdW": -1.45, "RPBE": -1.32, "range": "0.56 eV, 36% of their mean size (0.43 eV without RPBE)", "signs": "agree"}, "rates": {"about": "By transition-state theory, at kT/h over the highest in free energy of the top and the two sides, with no tunnelling, diffusion or count of equivalent paths. Where two fragments meet, a constant is per site, and is to be multiplied by both coverages. The adsorbate's atoms vibrate harmonically on a rigid slab, with imaginary modes and those under 50 cm⁻¹ raised to that, which understates the entropy of what is loosely bound.", "°C": [200, 300, 400], "forward": {"rev-vdW-DF2_zero_point_change_to_the_top_eV": 0.0, "rev-vdW-DF2_prefactor_over_the_top_at_300_°C_per_s": "2.0e+12", "log10_rate_constant_per_s": {"rev-vdW-DF2": [12.3, 12.3, 12.3], "r²SCAN+rVV10": [12.3, 12.3, 12.3], "optB88-vdW": [12.2, 12.2, 12.2], "RPBE": [11.9, 12.0, 12.0], "range": [0.4, 0.3, 0.3], "range_without_RPBE": [0.1, 0.1, 0.1]}}, "backward": {"rev-vdW-DF2_zero_point_change_to_the_top_eV": -0.07, "rev-vdW-DF2_prefactor_over_the_top_at_300_°C_per_s": "2.3e+13", "log10_rate_constant_per_s": {"rev-vdW-DF2": [-2.6, 0.3, 2.3], "r²SCAN+rVV10": [-6.0, -2.6, -0.1], "optB88-vdW": [-1.5, 1.1, 3.0], "RPBE": [-0.4, 2.1, 3.8], "range": [5.6, 4.7, 3.9], "range_without_RPBE": [4.5, 3.7, 3.1]}}, "from_the_gas": {"about": "Of an ideal gas that is trapped at every collision, and then either leaves or takes this step, on 15 sites a nm².", "collisions_per_site_and_s_at_10_Pa": [7100.0, 6500.0, 6000.0], "log10_chance_per_collision": {"rev-vdW-DF2": [0.0, 0.0, 0.0], "r²SCAN+rVV10": [0.0, 0.0, 0.0], "optB88-vdW": [0.0, 0.0, 0.0], "RPBE": [-2.5, -2.3, -2.2], "range": [2.5, 2.3, 2.2], "range_without_RPBE": [0.0, 0.0, 0.0]}}}, "in_rev-vdW-DF2": {"apart": {"HI*": "H to 1 Ni", "H*": "H to 1 Al and 2 Ni", "I*": "I to 2 Al and 2 Ni"}, "along_the_path": {"top": {"eV_against_the_top_on_the_structures_mesh": 0.0, "parting_I1–H2_Å": 1.8, "bonded": "H to 1 Ni"}, "after": {"eV_against_the_top_on_the_structures_mesh": -1.48, "parting_I1–H2_Å": 3.33, "bonded": "I to 2 Al and 2 Ni; H to 1 Al and 2 Ni"}}, "at_the_top": {"bonds_to_the_slab_Å": {"H2–Ni(s)": [1.73]}, "own_bonds_Å": {"I1–H2": 1.8}, "bader_charge_e": -0.2, "bader_charges_e": {"I1": -0.13, "H2": -0.06}, "work_function_eV": {"clean": 4.89, "with_it": 5.19}, "d_band_centre_of_the_bonded_atoms_when_clean_eV": -1.53, "largest_move_of_a_slab_atom_Å": 0.07, "wavenumbers_cm-1": "62i 20i 17 32 497 1038", "structure_Å": "I1 0.00 0.00 3.22; H2 0.51 0.58 1.60; Ni(s) 0.37 0.54 -0.13"}}, "notes": ["No barrier was sought between the gas and its adsorbed state."], "run_times": ["a search for a fragment's poses with the learned potential PET-MAD (66 atoms): 133 s on 16 vCPUs (AMD EPYC).", "a search for a step's saddles with the learned potential PET-MAD (66 atoms): 774 s on 16 vCPUs (AMD EPYC).", "rev-vdW-DF2 search for a saddle and its ends in our DFT code, with the learned potential PET-MAD choosing the steps, 2 runs (66 atoms): 161 to 848 s each on 16 vCPUs (AMD EPYC).", "rev-vdW-DF2 relaxation of a slab in our DFT code (64 atoms): 23 s on 16 vCPUs (AMD EPYC).", "rev-vdW-DF2 single point on a slab in our DFT code, with a search for lower electronic states, 3 runs (64 to 66 atoms): 11 to 227 s each on 16 vCPUs (AMD EPYC).", "r²SCAN+rVV10 single point on a slab in our DFT code, with a search for lower electronic states, 2 runs (64 to 66 atoms): 71 to 116 s each on 16 vCPUs (AMD EPYC).", "optB88-vdW single point on a slab in our DFT code, with a search for lower electronic states, 2 runs (64 to 66 atoms): 18 to 53 s each on 16 vCPUs (AMD EPYC).", "RPBE single point on a slab in our DFT code, with a search for lower electronic states, 2 runs (64 to 66 atoms): 17 to 35 s each on 16 vCPUs (AMD EPYC).", "searches for saddles and their ends with a learned potential, and not DFT (66 atoms): 12 s on one shared H100.", "rev-vdW-DF2 force constants of an adsorbate by finite differences in our DFT code (66 atoms): 135 s on 16 vCPUs (AMD EPYC)."]}